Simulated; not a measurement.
{"formula": "Ac2O3", "space_group": "P-3m1", "property": "dielectric response", "method": {"name": "r²SCAN perturbation theory, at 0 K", "program": "dft", "known_error": "In our tests against measurements, in r²SCAN, electronic permittivities of main-group and closed-shell compounds were typically 4% too high (65 crystals), and static ones from 20 to 40 were 16% off (20, mostly measured at room temperature)."}, "notes": ["The indices and the reflectance, at normal incidence, hold well below the gap and above the vibrations, and the polarisability is by Clausius and Mossotti's relation. A single permittivity is a mean over directions, and the single index and the reflectance follow from the mean electronic permittivity. The principal indices are listed lowest first, and the birefringence is their spread.", "Tensors have x along a and y in the plane of a and b, and a Born tensor is that of the atom at its site's listed position, with a row for each direction of the field. An element's sites are numbered in the structure's order.", "The listed frequencies are harmonic, at Γ and transverse, with each degenerate set given once. Stability away from Γ wasn't calculated.", "The values leave out spin–orbit coupling.", "The remaining notes are on the crystal's structure and ground state.", "The gap in r²SCAN is typically 20 to 30% too narrow, by our tests.", "With spin–orbit coupling a gap in r²SCAN is usually too narrow, so it needn't be nearer the real one than the gap without."], "values": {"static_permittivity": 24.1, "electronic_permittivity": 4.19, "ionic_permittivity": 19.9, "refractive_index": 2.05, "principal_refractive_indices": [2.043, 2.043, 2.054], "birefringence": 0.011, "reflectance_below_the_gap": 0.118, "electronic_polarisability_Å3_per_formula_unit": 11.3, "static_permittivity_tensor": [[23.7, 0, 0], [0, 23.7, 0], [0, 0, 25.0]], "electronic_permittivity_tensor": [[4.17, 0, 0], [0, 4.17, 0], [0, 0, 4.22]], "born_charges_e": [{"site": "Ac", "mean": 3.99, "tensor": [[4.07, 0, 0], [0, 4.07, 0], [0, 0, 3.84]]}, {"site": "O1", "mean": -2.63, "tensor": [[-2.7, 0, 0], [0, -2.7, 0], [0, 0, -2.49]]}, {"site": "O2", "mean": -2.68, "tensor": [[-2.72, 0, 0], [0, -2.72, 0], [0, 0, -2.59]]}], "infrared_active_frequencies_cm-1": [174, 180, 346, 420], "permittivity_that_each_adds": [11.3, 6.79, 1.7, 0.13], "other_optical_frequencies_cm-1": [80, 151, 368, 375], "highest_polar_longitudinal_frequency_cm-1": 520}, "structure": {"cell": {"a": 4.095, "c": 6.315}, "sites": [["Ac", "2d", "1/3", "2/3", 0.2453], ["O", "1a", 0, 0, 0], ["O", "2d", "1/3", "2/3", 0.6445]], "relaxed_in": "r²SCAN", "starting_structure": "a measured one from the Crystallography Open Database"}, "ground_state": {"method": "r²SCAN", "program": "dft", "energy_above_hull_meV_per_atom": 0, "magnetic_order": "none"}, "notes_on_the_results": {"notes": ["Of the 19.9 that the ions add to the mean permittivity, 11.3 comes from the vibration at 174 cm⁻¹ (kinetic energy 94% O), 6.79 from that at 180 cm⁻¹ (91% O) and 1.70 from that at 346 cm⁻¹ (96% O). The polar vibrations' mean frequency, weighted by what each adds and taken over inverse squares, is 183 cm⁻¹.", "The lowest optical vibration's kinetic energy is 99% Ac, and the highest one's 99% O.", "The structure's symmetry forbids piezoelectricity."]}, "run_times": {"this_property": ["r²SCAN DFPT Γ-point phonons, permittivity and Born charges with their ground state (5 atoms, 144 k-points, 144-point k-mesh for the field's response in a reduced basis, 600-point k-mesh for the sum of the electric susceptibility): 2.2 min on 4 vCPUs (Intel Xeon)."]}}